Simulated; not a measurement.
{"material": "amorphous Sb₄₉In₁₉Te₃₂", "nominal_atomic_percent": {"In": 19.0, "Sb": 49.0, "Te": 32.0}, "how_its_cells_were_made": "A learned potential (a NEP) cooled 6 melts of about 100 atoms (starting temperature 1200 K) at 2.1 to 6.3 K/ps, under 0.3 GPa, and another, PET-MAD, annealed them. VASP, in r²SCAN+rVV10 without spin, then relaxed each glass's atoms and volume at 0 K. The melts were cooled under a load, which was chosen to bring six trial glasses near their measured densities. So fast a quench leaves more disorder than a real glass has, and the composition may really crystallise or unmix.", "remarks": ["Some of these results are doubtful; see the notes after them."], "cells": 5, "density": {"method": "The volume that VASP's r²SCAN+rVV10 gave after the learned potential's quench.", "known_error": "It was about 4% under the measured density in 32 chalcogenide glasses and films.", "g_per_cm3": 6.16}, "thermal_conductivity": {"method": "Calculated by the harmonic theory of Allen and Feldman, in r²SCAN+rVV10 without spin, by our plane-wave PAW DFT code. That relaxed each cell's atoms again at its volume, to 0.003 eV/Å, and found its force constants by perturbation theory, at 300 eV and Γ. They were interpolated to 4×4×4 wavevectors, with the long-ranged forces of the Born charges. Those forces are left out in cells 1, 3, 4 and 5, where the filled and empty levels at that k-point, which may be a defect's, lie within 0.5 eV, and the levels there are smeared by 0.05 eV. A mode's diffusivity sums its couplings to the others by the heat flux, and we gave that sum's delta function a Gaussian's standard deviation of 0.28 to 0.29 meV, which is four spacings of the lower half of the modes. The modes have Bose–Einstein statistics, and the structure is frozen at every temperature. Anharmonicity, the long free paths of sound waves, any electrons' heat and a film's interfaces are left out.", "known_error": "It usually reads low, and it failed its check on changes. For about 35 chalcogenide glasses and films at room temperature, it gave a median of about 0.75 of the measured value, and 0.6 to 1.15 for eight in ten. Most bulk selenides read about 0.7, as did Ge₂Sb₂Te₅, the best-measured film, while one laboratory's films and two Te-rich glasses mostly read high. It followed the changes among bulk Ge–Ga–Se glasses, but among like tellurides it did worse than assuming none. Other temperatures are unchecked, and many such glasses soften or crystallise below 600 K.", "numerical_tests": "In tests on about ten chalcogenide cells, another k-point moved the value at 300 K by up to 4%, and the recommended 500 eV by about 1% at most. Leaving out the Born charges' forces lowered it by 2 to 6%. VASP's force constants, with our own sum, gave 7% more in one cell. Twice the atoms moved GeSe₂'s by −1 ± 3%.", "at_300_k_w_per_m_k": 0.17, "its_standard_error_over_the_cells": 0.004, "by_cell_at_300_k_w_per_m_k": {"1": 0.163, "2": 0.157, "3": 0.182, "4": 0.173, "5": 0.174}, "thermal_diffusivity_at_300_k_mm2_per_s": 0.138, "by_temperature_w_per_m_k": {"100 K": 0.159, "150 K": 0.166, "200 K": 0.168, "250 K": 0.169, "300 K": 0.17, "400 K": 0.17, "500 K": 0.171, "600 K": 0.171}}, "minimum_thermal_conductivity": {"method": "Cahill and Pohl's formula, for comparison, with the speeds of sound from Voigt's averages of VASP's r²SCAN+rVV10 elastic constants. For those a learned potential proposed how the ions follow a strain.", "known_error": "It reads high. For about 35 chalcogenides, the value at 300 K was a median 1.3 times the measured one, and 1.1 to 2.1 for eight in ten. Such cells' Young's moduli average about 14% under the measured ones, so the speeds are probably a little low.", "longitudinal_and_transverse_speeds_km_per_s": [2.49, 1.37], "at_300_k_w_per_m_k": 0.28, "at_high_temperature_w_per_m_k": 0.28}, "thermodynamics": {"method": "Our harmonic sums over the same r²SCAN+rVV10 modes of our DFT code, at constant volume.", "known_error": "They weren't checked against measurements. They leave out anharmonicity, expansion, the glass transition and the configurational entropy.", "heat_capacity_j_per_g_k": {"100 K": 0.172, "150 K": 0.188, "200 K": 0.195, "250 K": 0.198, "300 K": 0.2, "400 K": 0.202, "500 K": 0.202, "600 K": 0.203}, "vibrational_entropy_at_300_k_j_per_k_and_mole_of_atoms": 49.8, "zero_point_energy_mev_per_atom": 17.2}, "vibrations": {"method": "Our sums over the same harmonic r²SCAN+rVV10 modes and Allen–Feldman diffusivities of our DFT code, with the cells pooled. A participation ratio is 1 where all atoms share a mode's energy equally.", "known_error": "They weren't checked against measurements. In four cells of various glasses, VASP's wavenumbers agreed within about 5 cm⁻¹ (root mean square). So small a cell describes the lowest band poorly, and overstates a localised mode's participation ratio.", "columns": ["per cent of the modes", "their mean diffusivity in mm²/s", "per cent of the conductivity at 300 K", "their mean participation ratio at Γ", "per cent of the infrared intensity at Γ, by the Born charges of cell 2"], "by_wavenumber_per_cm": {"0 to 20": [3.0, 0.511, 11.4, 0.37, 0.4], "20 to 40": [13.0, 0.28, 26.9, 0.52, 6.6], "40 to 60": [17.5, 0.207, 26.8, 0.52, 8.0], "60 to 80": [13.3, 0.155, 15.1, 0.46, 10.7], "80 to 100": [9.3, 0.091, 6.2, 0.3, 16.9], "100 to 120": [8.6, 0.063, 3.9, 0.24, 12.1], "120 to 140": [11.9, 0.054, 4.6, 0.27, 20.1], "140 to 160": [14.1, 0.039, 3.9, 0.26, 13.0], "160 to 180": [8.6, 0.019, 1.2, 0.13, 11.4], "180 to 200": [0.7, 0.002, 0.0, 0.03, 0.7]}}, "notes_on_the_results": {"remarks": ["5 of the 6 melts showed Bragg peaks at first, and ended amorphous only when cooled again, faster.", "1 of the 6 melts ended with crystallites or stacked layers, and is left out."]}, "run_times": ["r²SCAN+rVV10 relaxation, perturbation theory and Allen–Feldman sums in our DFT code, 4 runs (100 atoms): 2,836 to 3,411 s each on 16 vCPUs (AMD EPYC).", "r²SCAN+rVV10 relaxation, perturbation theory with a field and Allen–Feldman sums in our DFT code (100 atoms): 3,350 s on 16 vCPUs (AMD EPYC)."]}